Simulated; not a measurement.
{"formula": "YbB6", "space_group": "Pm-3m", "property": "sound speeds, the Debye temperature, and rough estimates of the thermal conductivity", "method": {"name": "Christoffel's equation for sound, starting from the crystal as relaxed in revPBE", "program": "dft", "run_in": "revPBE", "by_quantity": ["Debye temperature, longitudinal speed of sound, transverse speed of sound: revPBE, from the elastic constants"], "in_general": "The elastic constants, from strained cells in the ground state's own method, give the speeds and the Debye temperature. Cahill's model gives the conductivity of a glass, and Slack's formula a rough one for the crystal, with no scattering calculated and the anharmonicity guessed from Poisson's ratio. In our test on 51 measured crystals, with r²SCAN's elastic constants, Slack's was typically off by a factor of 2.6, either way. The ground state's own program gives the stresses. Our own scripts fit the elastic constants to them, and apply the published formulas."}, "structure": {"cell": {"a": 4.149}, "sites": [["Yb", "1a", 0, 0, 0], ["B", "6f", 0.2006, 0.5, 0.5]], "relaxed_in": "revPBE", "starting_structure": "a calculated one from the Materials Project"}, "values": {"longitudinal_sound_speed_of_a_polycrystal_in_km/s": 6.79, "shear_sound_speed_of_a_polycrystal_in_km/s": 3.8, "Debye_mean_of_the_sound_speeds_in_km/s": 3.86, "highest_sound_speed_in_any_direction_in_km/s": 8.78, "lowest_sound_speed_in_any_direction_in_km/s": 2.57, "acoustic_impedance_of_a_polycrystal_in_MRayl": 37.6, "Debye_temperature_from_the_elastic_constants_in_K": 530, "least_lattice_thermal_conductivity_at_300_K_by_Cahill's_model_in_W/(m_K)": 1.36, "lattice_thermal_conductivity_at_300_K_by_Slack's_formula_in_W/(m_K)": null}, "notes_on_the_results": {"notes": ["Sound, from the elastic constants by the DFT code's revPBE: in a polycrystal 6.79 km/s lengthwise and 3.80 in shear, from a bulk modulus of 148 GPa, a shear modulus of 80.0 GPa and a density of 5.53 g/cm³. Its acoustic impedance is 37.6 MRayl.", "The three waves' speeds in km/s are 8.78, 2.57 and 2.57 along a. Over all directions they range from 2.57 to 8.78.", "Debye temperature: 530 K, from a mean speed of 3.86 km/s, which is over the single crystal's directions and weights the slowest waves most.", "Cahill's model gives 1.36 W/(m K) at 300 K for the conductivity that its lattice would have as a glass, which is roughly the least that it could have.", "In revPBE it is a metal, whose electrons carry and scatter heat, so Slack's estimate is left out."]}, "run_times": {"this_calculation": ["revPBE relaxation in a fixed cell for the elastic constants, 2 runs (7 atoms, 16×16×16 k-mesh, 5 steps): 21 s each on 16 vCPUs (AMD EPYC)."]}}